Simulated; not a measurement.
{"formula": "Y2HfS5", "space_group": "Pnma", "property": "spin–orbit splittings at the band edges", "method": {"name": "r²SCAN with spin–orbit coupling", "program": "dft", "known_error": "In our tests on 11 semiconductors with no atom heavier than tellurium, r²SCAN's split-off energies were typically 5% under the measured ones (in Carrier and Wei, arXiv:cond-mat/0403409), while its gaps are usually too narrow, and its spin splittings have had only one test against measurement (Sakano et al., arXiv:1205.3005)."}, "notes": ["The bands, and so the gap, were made self-consistent with spin–orbit coupling, with no atom moved.", "The crystal has an inversion, which with time reversal keeps every level twofold, so no band's spins are split.", "The remaining notes are on the crystal's structure and ground state.", "The gap in r²SCAN is typically 20 to 30% too narrow, by our tests."], "caution": "Some of these results are doubtful; see the notes after them.", "structure": {"cell": {"a": 11.546, "b": 7.736, "c": 7.257}, "sites": [["Y", "8d", 0.1788, 0.0026, 0.0217], ["Hf", "4c", 0.4946, 0.25, 0.0749], ["S", "4c", 0.2069, 0.25, 0.3109], ["S", "4c", 0.3192, 0.25, 0.8326], ["S", "4c", 0.4965, 0.25, 0.4466], ["S", "8d", 0.0933, 0.0357, 0.6602]], "relaxed_in": "r²SCAN", "starting_structure": "a measured one from the Crystallography Open Database"}, "values": {"r²SCAN_gap_without_the_coupling_eV": 1.55, "r²SCAN_gap_with_the_coupling_eV": 1.53, "valence_top_at": "Γ", "conduction_bottom_at": "Γ", "valence_spin_splitting_meV": 0, "valence_spin_splitting_coefficient_α_eV_Å": 0, "conduction_spin_splitting_meV": 0, "conduction_spin_splitting_coefficient_α_eV_Å": 0}, "ground_state": {"method": "r²SCAN", "program": "dft", "energy_above_hull_meV_per_atom": 12, "magnetic_order": "none"}, "notes_on_the_results": {"notes": ["Without the coupling, the valence edge at Γ has three levels within 335 meV. With it, the second pair of levels there lies 183 meV lower than the first, and the third 390 meV lower. The closest fit to one threefold level has a split-off energy of 171 meV. That doesn't count as a value, since levels so far apart may be unrelated, and fit by chance.", "Without the coupling, the conduction edge isn't a threefold level that lies clear of the other bands, so it gets no split-off energy."]}, "run_times": {"this_property": ["r²SCAN+SOC single point with band energies (32 atoms, 18 k-points, with a search for the band edges over many further k-points): 45 s on 16 vCPUs (AMD EPYC)."]}}